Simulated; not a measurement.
{"formula": "Pb2O3", "space_group": "P2_1/c", "property": "orbital make-up of the electronic states", "method": {"name": "r²SCAN, with Löwdin's projections of the states", "program": "our DFT code", "known_error": "In our tests on 61 crystals, our DFT code and VASP agreed within 0.05 eV on a centre and 1 point on a share nine times in ten, but another choice of orbitals often changes a share by 10 to 60% of itself, and typically moves a centre by 0.1 eV, or by 0.3 for an early metal's d and 0.7 for a metal's p."}, "notes": ["Our DFT code projects the states on free atoms' orbitals, made orthogonal by Löwdin's method, and our own script averages over energy, so counts and shares are approximate.", "A shell's centre is the mean energy of the middle 80% of its filled states, over all its element's atoms, and its marks are the means around their 10% and 90% points. Its count includes its share of the bonds, so a formally empty shell has one too.", "What a shell has below the lowest energy that is counted, as in the 2s bands of N, O and F, is left out, so its count can be short.", "Energies are from the valence-band top, and states are counted down to −12 eV, or −17 for Pb 6s. A shell may have gaps between its marks, so its centre is a mean and needn't be a level. Weight in a distant band can pull a mark far out, and the centre too.", "The shares of the highest filled and the lowest empty state are means over any states that are degenerate with them. Those within 0.3 eV can differ, since a flatter band nearby can outweigh that state.", "The rest of the states lies in shells that aren't named, such as most elements' outer s, or in no orbital, as between the atoms.", "These states are calculated without spin–orbit coupling, which would split Pb 6p.", "The remaining notes are on the crystal's structure and ground state.", "The gap in r²SCAN is typically 20 to 30% too narrow, by our tests."], "caution": "The crystal's structure or ground state is in some doubt; see the notes after the results.", "structure": {"cell": {"a": 7.603, "b": 5.672, "c": 7.878, "beta": 113.01}, "sites": [["Pb", "4e", 0.0872, 0.2457, 0.1165], ["Pb", "4e", 0.3876, 0.7421, 0.8498], ["O", "4e", 0.063, 0.0695, 0.3584], ["O", "4e", 0.1906, 0.5899, 0.5511], ["O", "4e", 0.3677, 0.1271, 0.762]], "relaxed_in": "r²SCAN", "starting_structure": "a calculated one from the Materials Project"}, "values": {"filled_shells": {"Pb 6s": {"electrons_per_atom": 1.4, "centre_eV": -6.38, "lower_mark_eV": -7.9, "upper_mark_eV": -0.9}, "Pb 6p": {"electrons_per_atom": 0.9, "centre_eV": -3.26, "lower_mark_eV": -5.2, "upper_mark_eV": -1.4}, "O 2p": {"electrons_per_atom": 4.9, "centre_eV": -2.4, "lower_mark_eV": -5.6, "upper_mark_eV": -0.9}}, "shares_within_0.3_eV_of_the_valence_band_top_percent": {"O 2p": 69, "Pb 6s": 23, "Pb 6p": 6, "the rest": 2}, "shares_within_0.3_eV_of_the_conduction_band_bottom_percent": {"O 2p": 47, "Pb 6s": 32, "Pb 6p": 13, "the rest": 9}, "shares_of_the_highest_filled_state_percent": {"O 2p": 66, "Pb 6s": 25, "Pb 6p": 6, "the rest": 2}, "shares_of_the_lowest_empty_state_percent": {"O 2p": 50, "Pb 6s": 29, "Pb 6p": 12, "the rest": 9}}, "ground_state": {"method": "r²SCAN", "program": "our DFT code", "energy_above_hull_meV_per_atom": 9, "magnetic_order": "none"}, "notes_on_the_results": {"notes": ["The remaining notes are on the crystal's structure and ground state.", "Learned potentials relaxed some other structures of this formula and put them higher, and DFT didn't calculate them, so one may still be lower."]}, "run_times": {"this_property": ["Our DFT code, r²SCAN single point with density of states (20 atoms, 80 k-points, 640-point k-mesh for the density of states): 38 s on 16 vCPUs (AMD EPYC)."]}}